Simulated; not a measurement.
{"formula": "CeAuI5", "space_group": "C2/c", "property": "electric field gradients and quadrupole couplings", "method": {"name": "r²SCAN+rVV10", "program": "dft", "known_error": "These runs use's own PAW data, which differ from the ground state's."}, "notes": ["The gradients are for atoms at rest. Vzz is the tensor's principal value of largest size. A coupling is the size of eQVzz/h, for the isotope's tabulated quadrupole moment Q (Stone, IAEA, INDC(NDS)-0833, 2021). A site's number counts its element's sites in the structure's order.", "Spin–orbit coupling is left out, which can move the gradients at and beside Ce, Au and I. In our tests it moved some heavy elements' by next to nothing, and Bi's in Bi₂Se₃ by over half.", "The remaining notes are on the crystal's structure and ground state.", "r²SCAN leaves the 4f electron of trivalent Ce at the Fermi level, which can make an insulator a metal. A partly filled 4f shell has several states in r²SCAN, and a calculation can end in one that is up to 0.1 eV per atom above the lowest."], "caution": "Some of these results are doubtful; see the notes after them.", "structure": {"cell": {"a": 11.589, "b": 10.165, "c": 11.184, "beta": 117.23}, "sites": [["Ce", "4c", 0.25, 0.25, 0], ["Au", "4e", 0, 0.5885, 0.25], ["I", "4e", 0, 0.8536, 0.25], ["I", "8f", 0.1212, 0.1976, 0.1676], ["I", "8f", 0.1691, 0.4616, 0.4692]], "relaxed_in": "r²SCAN+rVV10", "starting_structure": "a calculated one from the Alexandria database"}, "values": {"sites": {"Ce": {"Vzz_1e21_V_per_m2": null}, "Au": {"Vzz_1e21_V_per_m2": 29.9, "asymmetry": 0.44, "Vzz_axis": "at 88° to its shortest bond (to I)", "isotope": "197Au", "quadrupole_coupling_size_MHz": 396, "highest_NQR_line_MHz": 204}, "I1": {"Vzz_1e21_V_per_m2": -39.7, "asymmetry": 0.99, "isotope": "127I", "quadrupole_coupling_size_MHz": 660, "highest_NQR_line_MHz": 175}, "I2": {"Vzz_1e21_V_per_m2": 10.4, "asymmetry": 0.54, "isotope": "127I", "quadrupole_coupling_size_MHz": 174, "highest_NQR_line_MHz": 49.6}, "I3": {"Vzz_1e21_V_per_m2": 44.7, "asymmetry": 0.62, "isotope": "127I", "quadrupole_coupling_size_MHz": 743, "highest_NQR_line_MHz": 209}}}, "ground_state": {"method": "r²SCAN+rVV10", "program": "dft", "energy_above_hull_meV_per_atom": 108, "magnetic_order": "none"}, "notes_on_the_results": {"notes": ["In 10²¹ V/m², Vzz comes out as +13.0 (asymmetry 0.64) at Ce. That isn't given as a value, since the f shell may be partly filled, and this calculation can't be relied on for which of its orbitals are filled.", "By Löwdin's projections in the DFT code, Au's d orbitals hold 9.75 electrons, and dxy + dx²−y² − (dxz + dyz)/2 − dz² is −0.12, with z along the axis of Vzz. These counts move charge from anions to cations, so they compare only between sites with like neighbours, and to about 0.03 electron. A positive imbalance makes Vzz more positive, but uneven p orbitals, which aren't counted, often outweigh it.", "The gradient at Au is less sure than the known error says. Those of linear gold(I) were 11 to 38% too small, and those of square-planar gold(III) up to 1.9 mm/s off, most of all where the measured one is near zero.", "Where the asymmetry is near 1, Vzz's sign and axis say little.", "The remaining notes are on the crystal's structure and ground state.", "In our tests on compounds of Rh, Ir, Pd, Pt or Au with oxygen or a halogen, so narrow a gap in r²SCAN+rVV10 was typically 45 to 65% narrower than HSE06's, which may itself be too wide.", "Its Ce comes out tetravalent, with no moment, which is doubtful in a compound without N, O, F or Cl: in our tests Ce was trivalent in all 30 such compounds that had a gap and a measured structure, though most of their formulas ask for that. So the real crystal, if it exists, may have moments on Ce, and then a narrower gap or none, whatever the method's usual error."]}, "run_times": {"this_property": ["r²SCAN+rVV10 single point with electric field gradients (14 atoms, 64 k-points): 86 s on 4 vCPUs (Intel Xeon).", "r²SCAN+rVV10 single point (14 atoms, 64 k-points): 56 s on 16 vCPUs (Intel Xeon).", "Together these used 21 vCPU-minutes."]}}